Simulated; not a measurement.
{"film": "amorphous In–Ga oxide (In:Ga = 1:2)", "defect": "one H in an oxygen vacancy", "method": "Plane-wave PAW DFT in VASP 6.6.1, with the potentials In_d, Ga_d_GW, Zn, O and H, at 450 eV, in a periodic amorphous cell of about 72 metal atoms, made self-consistent at the one k-point (¼, ¼, ¼). Each run begins with a rough one in PBEsol, which in a charged cell gives a BRMIX warning, as it starts from neutral atoms. Every run is a single point at a structure that r²SCAN relaxed in our DFT code, in a cell that a learned potential had quenched. A defect's structure is a minimum from a search about one site. It needn't be the lowest there, nor its charge the stable one. The cell has one defect for about 100 O, and a uniform background cancels any charge. Its O are matched to the perfect film's by the least movement, which also names any vacant site, and a distance from the defect is from the nearest of that site and its H. r²SCAN and LAK are meta-GGAs, and HSE06 is a screened hybrid. A shift is a core electron's binding energy, as XPS sees it, less its element's mean in the perfect cell. An initial-state shift has no hole, and is that of the depth of r²SCAN's 1s level, for the metals too. A shift with the hole comes from the cost in total energy of taking an electron from one atom's O 1s, In 3d, Ga 2p or Zn 2p shell and out of the cell, while the valence electrons relax, without spin, and the atoms and the other core electrons are held. That cost less the 1s level's depth is set against its mean over eight O, or two atoms of that metal, drawn at random from the perfect cell, and the difference is added to the initial-state shift. A defect's cell is aligned with the perfect one on the levels of the half of the atoms that lie furthest from the defect. The atoms described are any hydroxyl's O, the nearest metal to any H on metal and, where electrons are trapped, the nearby metal or pair of metals whose spheres gain most s electrons in r²SCAN. Beside an H, those must also match the metals that hold the electrons in our DFT code. If that leaves no O or no metal, the most changed one is added, which is that within 4 Å whose 1s level the defect moves most, up or down. In, Ga and Zn count as bonded to O within 2.65, 2.35 and 2.5 Å, and to H within 2.45, 2.2 and 2.25, and H to O within 1.3.", "film's_making": "The film is modelled by 8 cubic, periodic and stoichiometric cells of 180 atoms, with no surface and no hydrogen of their own. A learned potential cooled each from a melt, at 10 K/ps from 1,900 to 700 K, at no pressure. r²SCAN relaxed the cells to zero pressure, though a cube keeps a shear stress of about 1 GPa, and aged them: it put a vacancy (neutral, and +2) or a proton at each O, or a hydride beside each metal atom, relaxed, undid that and relaxed again, and kept any form that was over 0.04 eV lower with no O–O or metal–metal bond. A wider search can still find lower ones. A sputtered or ALD film isn't made so, and its structure may differ.", "known_errors": "An initial-state shift can have the wrong sign beside a defect: in our first 450 or so defects, r²SCAN's hole added 0.4 to 1.0 eV at a hydroxyl, and took 0.3 to 1.0 eV from a metal with trapped electrons, 0.2 ± 0.1 from a hydride's metal and 0.1 ± 0.2 from an O beside a vacancy. Beside a charged defect that was alone, with no free carriers, the shifts would be roughly 0.2 eV higher for each positive charge and lower for each negative one, which can be 100% of them, and that isn't added. The few drawn atoms leave the zero of the shifts with a hole unsure by about 0.04 eV, or 8% of a shift of 0.5 eV. In five defects' cells, a cutoff of 600 eV or four k-points moved r²SCAN's shifts by at most 0.01 eV, or 2% of their mean size. Between gases, such shifts were within about 5% of those of PySCF with all electrons, though each metal had only two or three gases. No larger cell was tried, and no second code has repeated a film.", "lab_check": "Against hydroxyls' measured O 1s shifts in eight crystalline hydroxides and oxyhydroxides, r²SCAN's were 14% (0.16 eV) off on average, mostly too small, which passes our bar of 25%. LAK's and HSE06's were 12% off. In amorphous InGaZnO₄, ZnGa₂O₄ and ZnAl₂O₄, seven separations of O 1s from a metal's line, less the same in that metal's own oxide, were 92% (0.23 eV) off in r²SCAN, which misses that bar, though the sources themselves scatter by 0.1 to 0.3 eV. The shifts of metal–metal bonds in GaSe and InSe had the right sign and were 33% too small, but are too few for a test. No shift at a vacancy or a hydride was checked.", "series": "XPS shifts: single H atoms in oxygen vacancies in amorphous In–Ga oxide (In:Ga = 1:2)", "cell": {"name": "cell 1, site 140", "atoms_with_no_defect": "In24 Ga48 O108", "side_Å": 13.02, "film's_density_g/cm³": 5.82}, "charge": "+1", "hydrogen_is": "H on metal", "metals_about_the_vacant_site_in_the_perfect_film": "In2Ga2", "atoms_within_4_Å_of_the_defect_or_described_below,_by_their_numbers_in_this_cell,_xyz_in_Å": "the vacant site: -0.31 -0.36 0.19; H 179: 0.00 0.00 0.00; Ga 55: -0.68 -1.09 -1.36; In 5: 1.67 0.75 0.27; O 88: -2.13 -1.33 -0.06; Ga 24: -2.27 0.04 1.13; O 131: 0.31 -2.60 -0.55; O 178: -1.24 -0.52 2.51; O 111: -1.39 0.98 -1.90; In 23: 0.29 -1.84 2.42; O 78: 0.91 -0.99 -2.44; O 150: 1.55 1.70 -1.61; O 130: -1.94 1.86 1.05; O 98: 1.71 -0.24 2.34; O 138: 2.72 -1.04 -0.28; Ga 47: 0.10 1.75 -2.74; Ga 33: 2.05 -2.42 -1.34; O 133: 1.86 2.40 1.63; In 22: -1.69 2.97 -0.67; O 157: -1.96 -1.90 -2.57; O 83: 2.01 -2.92 2.05", "about_this_form": ["The film doesn't go back once this defect is undone, so its changes include a lasting rearrangement."], "atoms": [{"line": "O 1s of atom 178", "is": "the most changed O within 4 Å", "neighbours_(and_how_many_O_each_metal_has)": "Ga at 1.81 Å (4 O), Ga at 1.90 Å (6 O), In at 2.02 Å (5 O)", "from_the_defect_Å": 2.5, "in_the_perfect_film": "Ga at 1.84 Å (5 O), Ga at 1.88 Å (5 O), In at 2.04 Å (5 O)", "moved_from_there_Å": 0.27, "initial-state_shift_in_r²SCAN_eV": -0.28, "of_which_the_change_from_the_perfect_film_eV": 0.5, "shift_with_the_hole_eV": {"r²SCAN": -0.07, "LAK": -0.1, "HSE06": -0.08}}, {"line": "In 3d of atom 5", "is": "the nearest metal to an H on metal", "neighbours": "O at 2.10, 2.14, 2.15 and 2.29 Å; H at 1.85 Å; nearest metal Ga at 3.08 Å", "from_the_defect_Å": 1.85, "in_the_perfect_film": "O at 2.06, 2.15, 2.16, 2.21 and 2.23 Å; nearest metal Ga at 3.06 Å", "moved_from_there_Å": 0.11, "initial-state_shift_in_r²SCAN_eV": 0.3, "of_which_the_change_from_the_perfect_film_eV": 0.05, "shift_with_the_hole_eV": {"r²SCAN": 0.18, "LAK": 0.17, "HSE06": 0.18}}], "other_atoms_within_4_Å": {"columns": "the atom (and its neighbours), its distance from the defect in Å, its initial-state shift in r²SCAN, and the change in that from the perfect film, in eV", "rows": ["Ga 55 (5 O and 1 H, was 5 O) 1.76 0.18 0.05", "O 88 (InGa2, was In2Ga) 2.08 0.03 0.37", "Ga 24 (4 O, was 5 O) 2.21 -0.29 -0.05", "O 131 (Ga3) 2.44 0.04 -0.21", "O 111 (InGa3) 2.56 0.62 0.44", "In 23 (5 O) 2.74 0.08 0.10", "O 78 (Ga3) 2.78 -0.39 0.23", "O 150 (InGa2) 2.80 -0.24 0.02", "O 130 (InGa2) 2.88 -0.04 0.37", "O 98 (In2Ga2) 2.91 0.13 -0.04", "O 138 (InGa3, was InGa2) 2.92 -0.05 -0.02", "Ga 47 (4 O, was 5 O) 3.25 0.08 0.55", "Ga 33 (5 O, was 4 O) 3.44 -0.15 -0.19", "O 133 (InGa2) 3.45 0.45 0.03", "In 22 (5 O) 3.48 0.22 0.28", "O 157 (InGa2) 3.57 0.15 -0.36", "O 83 (In2Ga) 3.92 -0.11 -0.04"]}, "initial-state_shifts_in_r²SCAN_of_the_cell's_107_O": {"mean_change_from_the_perfect_film_of_the_12_within_4_Å_eV": 0.11, "greatest_eV": {"here": 0.74, "at_the_same_sites_in_the_perfect_film": 0.63}, "number_over_+0.8_eV": {"here": 0, "at_the_same_sites_in_the_perfect_film": 0}}, "rough_addition_to_the_shifts_beside_the_defect_if_it_were_alone,_with_no_background_or_free_carriers,_as_a_point_charge_in_the_film's_calculated_static_permittivity_eV": 0.2, "mean_seconds_for_one_hole_on_16_vCPUs,_with_the_last_two_starting_from_r²SCAN's_orbitals": {"the start in PBEsol": 252, "r²SCAN": 452, "LAK": 472, "HSE06": 2676}, "run_times": ["r²SCAN ground state, with core levels and field gradients, in VASP, 2 runs (180 atoms): 533 to 865 s each on 16 vCPUs (AMD EPYC, Intel Xeon).", "single points with a core hole in r²SCAN, then LAK, then HSE06, in VASP, 2 runs (180 atoms): 3,691 to 4,015 s each on 16 vCPUs (AMD EPYC, Intel Xeon).", "LAK ground state, with core levels and field gradients, in VASP (180 atoms): 837 s on 16 vCPUs (Intel Xeon).", "HSE06 ground state, with core levels and field gradients, in VASP (180 atoms): 4,257 s on 16 vCPUs (AMD EPYC)."]}